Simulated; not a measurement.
{"formula": "Mn3O4", "space_group": "C2/m", "property": "effective masses", "method": {"name": "r²SCAN+U without spin–orbit coupling or phonons, as the bare bands' conductivity masses, averaged over each edge's carriers at 300 K", "program": "The DFT code and BoltzTraP2 26.3.1"}, "notes": ["A carrier's mass is the harmonic mean over directions.", "The distance to the next band is the least at one k-point, among the states within 0.1 eV of the edge.", "A density-of-states mass is that of one band with both spins which would hold as many carriers.", "The moments are held in their order, which a real crystal may have lost at 300 K. Another order, even of nearly the same energy, can halve or double a heavy mass.", "These masses can depend strongly on the U, and with the same U two codes differed by a quarter in one of our tests. Real carriers in such a crystal may hop as small polarons, which are left out.", "Coordinates of k are in the reciprocal axes of the conventional cell.", "The remaining notes are on the crystal's structure and ground state.", "In our tests on oxides, the gap in r²SCAN with a U missed measured ones by 0.5 eV on average, and was about as often too wide as too narrow.", "r²SCAN+U can choose the wrong magnetic order, or give one to a crystal that really has none."], "caution": "Some of these results are doubtful; see the notes after them.", "values": {"electron_mass_mₑ": 1.9, "electron_masses_by_direction_mₑ": {"at 18° from the normal to the bc plane": 1.6, "at 18° from c": 1.9, "along b": 2.2}, "electron_density_of_states_mass_mₑ": 1.3, "effective_density_of_conduction_states_at_300_K_per_cm3": 3.6e+19, "conduction_bottom_at": "zone-boundary point k = (1, 0, 0)", "distance_to_the_next_conduction_band_of_its_spin_eV": 0.43, "distance_to_the_conduction_bottom_of_the_other_spin_eV": 0.05, "hole_mass_mₑ": 3.1, "hole_masses_by_direction_mₑ": {"at 7° from c": 2.0, "along b": 4.0, "at 7° from the normal to the bc plane": 4.8}, "hole_density_of_states_mass_mₑ": 2.2, "effective_density_of_valence_states_at_300_K_per_cm3": 8.2e+19, "valence_top_at": "Γ", "distance_to_the_next_valence_band_of_its_spin_eV": 0.0, "distance_to_the_valence_top_of_the_other_spin_eV": 0.13}, "structure": {"cell": {"a": 10.363, "b": 6.081, "c": 6.094, "beta": 125.53}, "sites": [["Mn", "2a", 0, 0, 0], ["Mn", "2c", 0, 0, 0.5], ["Mn", "4e", 0.25, 0.25, 0], ["Mn", "4i", 0.38, 0, 0.6237], ["O", "4i", 0.2226, 0, 0.7152], ["O", "4i", 0.2647, 0, 0.2121], ["O", "8j", 0.018, 0.2203, 0.7874]], "relaxed_in": "r²SCAN+U (U = 1.7 eV on Mn)", "starting_structure": "a guess, made by putting other elements into another crystal's structure, and relaxing or resizing it with learned potentials"}, "ground_state": {"method": "r²SCAN+U", "program": "dft", "energy_above_hull_meV_per_atom": 27, "magnetic_order": "ferrimagnetic"}, "notes_on_the_results": {"notes": ["The gap of these bands, 0.98 eV, is well under HSE06's, 2.25, but HSE06 can overstate the gaps of such compounds, so either may be the nearer.", "The remaining notes are on the crystal's structure and ground state.", "The crystal lies 27 meV per atom above another structure of this formula, a measured one (COD 9001963) in space group I4_1/amd."], "on_the_method": {"known_error": "We have no test on magnets or on bands as narrow as its holes', whose masses depend strongly on the functional and the U, and whose real carriers often hop as small polarons."}}, "run_times": {"this_property": ["r²SCAN+U single point with band energies, 5 runs (14 atoms, 6×6×6 k-mesh, spin-polarised): from 33 s (bands at 100 k-points) to 2.4 min (bands at 320 k-points) on 16 vCPUs (Intel Xeon), summing to 6.0 min.", "BoltzTraP2, band interpolation and Boltzmann transport (14 atoms, 8 bands, 621 irreducible k-points): 16 s on 4 vCPUs (AMD EPYC).", "Together these used 97 vCPU-minutes."]}}